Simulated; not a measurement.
{"formula": "BaBi4Cu3O12", "space_group": "Im-3", "property": "band gap", "method": {"name": "HSE06, without phonons or spin–orbit coupling", "program": "dft", "known_error": "In our tests HSE06 left no gap in two magnets that are measured to have one of about 1 eV or more."}, "notes": ["The calculation keeps the crystal's symmetry, so it could miss a gap that needs orbitals or charges to order, or atoms to pair.", "The remaining notes are on the crystal's structure and ground state.", "r²SCAN binds monovalent Cu in oxides too weakly against divalent Cu and the metal, by about 0.1 eV for each Cu atom in our test against measurement. So it makes Cu₂O unstable against CuO and Cu, though the real one is stable.", "Without a U, r²SCAN can turn an insulating oxide or halide with moments into a metal.", "r²SCAN can give a metal moments that are too large, or that the real one lacks, and can choose the wrong order."], "structure": {"cell": {"a": 8.157}, "sites": [["Ba", "2a", 0, 0, 0], ["Bi", "8c", 0.25, 0.25, 0.25], ["Cu", "6b", 0, 0.5, 0.5], ["O", "24g", 0, 0.1595, 0.3232]], "relaxed_in": "r²SCAN", "starting_structure": "a calculated one from the Alexandria database"}, "values": {"band_gap_eV": 0.0, "sizes_of_the_largest_moments_within_atomic_spheres_μB": {"Cu": 0.69}}, "ground_state": {"method": "r²SCAN", "program": "dft", "energy_above_hull_meV_per_atom": 70, "band_gap_eV": 0.0, "band_gap_with_spin_orbit_eV": 0.0, "magnetic_order": "antiferromagnetic"}, "notes_on_the_results": {"notes": ["The bands touch, cross or nearly do, so any gap is under 0.05 eV.", "The band edges aren't followed once the gap has closed, so how far the bands overlap or have crossed is unknown."]}, "run_times": {"this_property": ["HSE06 single point with band energies, 2 runs (40 atoms, 32 k-points, bands at 2 k-points, spin-polarised): 75 s each on 32 vCPUs (AMD EPYC).", "PBEsol+U single point, 2 runs (40 atoms, 4 k-points, spin-polarised): 12 to 13 s each on 4 vCPUs (AMD EPYC).", "PBEsol+U search for the lowest filling of the orbitals (40 atoms, 4 k-points, spin-polarised, light settings): 25 s on 4 vCPUs (AMD EPYC).", "Together these used 83 vCPU-minutes."]}}